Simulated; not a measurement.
{"formula": "C20H16MnN6O10", "space_group": "P-1", "property": "magnetic ground state among collinear orders", "method": {"name": "r²SCAN+rVV10", "program": "dft", "known_error": "On insulators without a U in our tests, it told rightly whether a magnet has a net moment or is an antiferromagnet in 124 of 135, missed measured ordered moments by 0.4 μB on average, and gave an order to 9 of 22 that really have none. Its competing phases and elements may have used any of our builds. Put on one zero, their energies agreed within 0.13 meV per atom in nine of ten, but about one magnetic run in fifty ended in another state."}, "notes": ["The moments are spins alone, and a site's is that within a sphere whose radius is about 0.4 of its atom's shortest bond.", "Without a U, the gap in r²SCAN+rVV10 of a compound with moments on an open d shell can be several times too narrow."], "caution": "Some of these results are doubtful; see the notes after them.", "values": {"magnetic_order": "ferromagnetic", "kind_of_order_is_decided_in_this_method": false, "net_moment_μB_per_formula_unit": 5.0, "magnetisation_T": 0.12, "site_moments_μB": {"Mn": 4.2}}, "structure": {"cell": {"a": 6.705, "b": 8.235, "c": 9.334, "alpha": 82.94, "beta": 85.76, "gamma": 74.68}, "sites": [["Mn", "1a", 0, 0, 0], ["C", "2i", 0.1705, 0.312, 0.5365], ["C", "2i", 0.1747, 0.6238, 0.0137], ["C", "2i", 0.1895, 0.296, 0.3895], ["C", "2i", 0.1935, 0.1686, 0.6345], ["C", "2i", 0.231, 0.0118, 0.5816], ["C", "2i", 0.2402, 0.6789, 0.8667], ["C", "2i", 0.2484, 0.0068, 0.432], ["C", "2i", 0.2526, 0.8577, 0.6796], ["C", "2i", 0.346, 0.5859, 0.7581], ["C", "2i", 0.4647, 0.4065, 0.7564], ["O", "2i", 0.0677, 0.73, 0.0898], ["O", "2i", 0.2281, 0.4635, 0.0596], ["O", "2i", 0.2814, 0.0166, 0.0803], ["O", "2i", 0.4478, 0.3073, 0.8704], ["O", "2i", 0.4257, 0.6329, 0.3534], ["N", "2i", 0.1853, 0.8475, 0.8174], ["N", "2i", 0.2301, 0.1452, 0.3384], ["N", "2i", 0.3482, 0.7015, 0.6409], ["H", "2i", 0.1424, 0.4359, 0.5733], ["H", "2i", 0.1764, 0.4051, 0.3095], ["H", "2i", 0.1848, 0.1784, 0.7493], ["H", "2i", 0.2668, 0.0781, 0.1679], ["H", "2i", 0.2783, 0.8876, 0.3852], ["H", "2i", 0.3199, 0.3911, 0.9798], ["H", "2i", 0.3878, 0.9099, 0.0989], ["H", "2i", 0.4087, 0.6703, 0.5404]], "relaxed_in": "r²SCAN+rVV10", "starting_structure": "a measured one from the Crystallography Open Database"}, "ground_state": {"method": "r²SCAN+rVV10", "program": "dft", "energy_above_hull_meV_per_atom": 169}, "notes_on_the_results": {"notes": ["The lowest orders that were compared lie within 1 meV per magnetic atom of each other, so in this method the crystal would order only below about 10 K, if at all, unless other pairs of spins couple more strongly.", "Its volume ends 7% smaller than in the measured structure from which it began. The calculation leaves out thermal and zero-point expansion.", "The magnetic order is undecided, since the lowest states are too close to rank with confidence. One of them has opposed spins and no net moment, and the values are for another.", "This is the lowest state found from eight collinear starts. With the full k-points, and relaxed only where that promised a gain, the best other state, in which the share of Mn–Mn pairs that are opposed is all at 6.71 Å, none at 8.24 Å and all at 9.33 Å, lies within 0.1 meV per Mn of it.", "Holding a net 1 μB per Mn in place of 5 costs 1.9 eV with no atom moved, so that wasn't relaxed. Holding a net 3 μB per Mn in place of 5 costs 1.6 eV with no atom moved, so that wasn't relaxed."]}}